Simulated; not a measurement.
{"material": "amorphous Si₈₇Y₈B₅ oxide", "family": "silicate glasses and oxynitrides", "design": {"base": "Si", "second": "Y", "second_percent": 8, "third": "B", "third_percent": 5, "fourth": null, "fourth_percent": 0, "nitrogen": 0}, "nominal_atomic_percent": {"B": 1.7, "O": 65.93, "Si": 29.64, "Y": 2.73}, "method": "One cell of this glass, which learned potentials quenched from the melt and DFT then relaxed. One cell's values scatter about the glass's. Springs kept the hot anions from pairing. So fast a quench leaves more disorder than a real glass has, and the composition may really crystallise or unmix. VASP then calculated the cells in r²SCAN+rVV10 at one k-point, without spin. A cell counts as relaxed if no force is over 0.15 eV/Å. A learned potential proposes how the ions follow a strain or a field, and directions in which it slides are pinned. That can leave one cell's modulus a fifth too high. The moduli are Voigt's averages, an upper bound. Neighbours are counted within 1.32 times the cation's usual distance to its three nearest anions, and their means are over the cations. The mean bond length averages each kind of bond's median. The formation energy is from the elements' crystals and molecules, whose runs had their own cutoff and k-meshes, with no correction. The electrons' responses are plain r²SCAN's. The spectrum is of independent electrons on a finer mesh, with the empty bands raised by HSE06's shift. Tauc's line is fitted where α is 30,000 to 200,000 per cm, and no gap is given where it ends well below the cells' lowest transitions. The index is at 633 nm, from ε∞ in a finite field, with that spectrum's dispersion.", "check_against_measurements": {"summary": "Against measurements on dense films and bulk glasses of oxides and oxynitrides, this method's mean error, and its root-mean-square error in a change, were: density 1% low and 5% (45 cases); Young's modulus 18% low and 21% (29 cases); index 1% high and 3% (34 cases); dielectric constant κ 3% low and 37% (76 cases); Tauc gap 13% low and 23% (31 cases, and 1 with no value). Over amorphous materials of all sorts, they were 1% high and 2% for 50 bond lengths, and 1% high and 13% for 53 coordination numbers. No formation energy or thermal conductivity was compared.", "properties": {"density": {"bar": "met", "least_change_taken_as_resolved": "12%"}, "Young's modulus": {"bar": "missed, with an error in a change of 21% (23% among films), against a bar of 11% and 64% for predicting no change", "least_change_taken_as_resolved": "26%"}, "refractive index": {"bar": "missed, with an error in a change of 4.1% among films, against a bar of 3.5% and 19% for predicting no change", "least_change_taken_as_resolved": "7%"}, "dielectric constant κ": {"bar": "missed, with an error in a change of 37% (45% among films), against a bar of 15% and 90% for predicting no change", "least_change_taken_as_resolved": "57%"}, "Tauc gap": {"bar": "missed, with an error in a change of 23%, against a bar of 9% and 39% for predicting no change", "least_change_taken_as_resolved": "26%"}, "mean bond length": {"bar": "missed, with an error in a change of 2.7% among films, against a bar of 2% and 22% for predicting no change", "least_change_taken_as_resolved": "4%"}, "mean coordination number": {"bar": "missed, with an error in a change of 13% (15% among films), against a bar of 10% and 69% for predicting no change", "least_change_taken_as_resolved": "17%"}}}, "atoms_in_the_cell": {"B": 2, "O": 66, "Si": 30, "Y": 2}, "density_g_per_cm3": 2.382, "youngs_modulus_gpa": 53.804, "mean_coordination": 3.941, "mean_bond_length_angstrom": 1.639, "formation_energy_ev_per_atom": -2.969, "static_dielectric_constant": 4.294, "refractive_index": 1.494, "tauc_gap_ev": 6.853, "bulk_modulus_gpa": 28.344, "shear_modulus_gpa": 22.729, "electronic_dielectric_constant": 2.208, "hse06_gap_between_levels_at_gamma_ev": 6.509, "failures": [], "structure_from_the_learned_potential": {"cubic_cell_side_angstrom": 11.445, "positions_angstrom": {"B": [[1.42, 2.904, 9.686], [11.003, 10.18, 2.658]], "O": [[8.836, 1.355, 2.691], [2.252, 5.645, 11.078], [5.153, 0.503, 1.796], [7.875, 3.394, 4.04], [6.038, 7.866, 10.577], [1.563, 7.359, 5.901], [6.73, 5.473, 0.048], [0.945, 1.701, 9.307], [5.758, 7.691, 3.974], [10.512, 9.405, 3.64], [1.042, 3.238, 2.963], [0.828, 7.391, 3.41], [5.322, 0.013, 7.086], [5.539, 2.157, 8.705], [0.589, 3.947, 0.607], [0.734, 2.804, 6.093], [3.361, 8.21, 3.164], [5.581, 4.041, 4.924], [0.887, 10.498, 2.702], [9.276, 9.503, 5.838], [7.055, 5.626, 3.175], [5.45, 9.069, 8.412], [9.773, 3.753, 5.884], [11.178, 6.631, 0.155], [8.62, 7.223, 11.012], [1.904, 9.909, 5.203], [7.72, 10.473, 7.897], [3.287, 3.331, 4.134], [9.957, 3.38, 8.449], [3.107, 3.726, 1.429], [8.513, 0.622, 0.234], [10.259, 5.893, 9.318], [9.966, 3.733, 2.428], [2.46, 8.942, 7.742], [0.801, 4.075, 9.398], [10.17, 10.647, 1.697], [7.44, 5.632, 5.732], [3.995, 8.478, 5.692], [8.324, 7.968, 3.783], [9.215, 4.714, 11.349], [1.343, 7.934, 9.979], [4.204, 2.35, 6.434], [2.95, 0.317, 3.545], [7.756, 2.641, 7.494], [1.596, 10.57, 9.509], [10.936, 1.656, 1.214], [3.651, 9.018, 10.197], [6.406, 4.802, 8.389], [2.594, 5.636, 2.952], [2.532, 3.018, 10.481], [0.076, 5.146, 7.204], [8.395, 7.801, 7.779], [7.559, 3.231, 1.353], [1.028, 0.324, 7.181], [1.955, 7.65, 1.124], [10.412, 7.274, 5.194], [4.985, 10.22, 3.849], [7.242, 3.123, 10.264], [0.442, 5.166, 4.747], [10.069, 1.34, 6.663], [0.487, 0.602, 4.712], [5.806, 10.597, 10.554], [6.688, 9.073, 6.268], [5.191, 1.453, 4.207], [3.291, 0.854, 8.449], [6.939, 7.668, 1.576]], "Si": [[7.074, 7.075, 0.084], [5.256, 9.206, 10.047], [9.61, 0.682, 1.381], [8.555, 2.949, 2.668], [2.161, 4.123, 0.172], [7.694, 4.169, 0.021], [2.439, 8.7, 6.146], [6.75, 3.277, 8.652], [9.322, 2.734, 7.094], [4.588, 1.361, 7.646], [11.341, 3.113, 1.81], [9.597, 8.525, 4.582], [4.577, 0.257, 3.263], [7.017, 4.689, 4.524], [2.228, 7.196, 2.642], [6.166, 10.147, 7.422], [2.276, 9.1, 9.349], [1.73, 0.468, 8.625], [4.588, 2.774, 4.905], [11.347, 4.192, 5.905], [0.189, 1.256, 6.157], [9.828, 6.152, 10.851], [2.493, 4.0, 2.924], [10.96, 4.636, 8.618], [1.301, 6.957, 11.272], [0.459, 6.792, 4.857], [4.539, 8.705, 4.158], [7.047, 7.244, 3.131], [8.242, 9.179, 7.008], [1.599, 11.04, 4.057]], "Y": [[6.425, 0.9, 0.126], [6.658, 6.68, 7.338]]}}, "structure_relaxed_by_dft": {"cubic_cell_side_angstrom": 11.351, "positions_angstrom": {"B": [[1.375, 2.917, 9.568], [10.943, 10.071, 2.599]], "O": [[8.779, 1.25, 2.615], [2.264, 5.615, 10.976], [5.167, 0.509, 1.775], [7.795, 3.263, 4.013], [5.935, 7.813, 10.535], [1.608, 7.266, 5.845], [6.642, 5.428, 0.085], [0.859, 1.727, 9.194], [5.73, 7.545, 4.039], [10.426, 9.418, 3.658], [1.066, 3.168, 2.93], [0.832, 7.374, 3.369], [5.245, 0.015, 7.023], [5.461, 2.118, 8.682], [0.606, 3.906, 0.588], [0.725, 2.773, 6.047], [3.379, 8.164, 3.157], [5.567, 4.041, 4.938], [0.929, 10.371, 2.631], [9.256, 9.453, 5.89], [7.099, 5.555, 3.162], [5.351, 8.967, 8.328], [9.677, 3.708, 5.782], [11.088, 6.564, 0.207], [8.528, 7.193, 10.975], [1.891, 9.825, 5.145], [7.633, 10.384, 7.918], [3.286, 3.335, 4.114], [9.82, 3.401, 8.352], [3.127, 3.683, 1.399], [8.487, 0.596, 0.12], [10.149, 5.908, 9.242], [9.89, 3.645, 2.412], [2.4, 8.917, 7.691], [0.773, 4.101, 9.296], [10.123, 10.476, 1.593], [7.5, 5.547, 5.707], [3.997, 8.434, 5.696], [8.268, 7.952, 3.802], [9.139, 4.68, 11.268], [1.268, 7.85, 9.872], [4.14, 2.353, 6.413], [2.975, 0.311, 3.512], [7.638, 2.608, 7.399], [1.476, 10.496, 9.481], [10.888, 1.594, 1.166], [3.561, 8.961, 10.135], [6.281, 4.768, 8.294], [2.585, 5.606, 2.898], [2.516, 3.001, 10.336], [0.042, 5.144, 7.098], [8.265, 7.703, 7.758], [7.485, 3.159, 1.335], [0.985, 0.284, 7.106], [1.971, 7.639, 1.094], [10.353, 7.237, 5.177], [5.032, 10.13, 3.833], [7.188, 3.113, 10.16], [0.452, 5.116, 4.654], [9.952, 1.31, 6.586], [0.48, 0.601, 4.62], [5.729, 10.535, 10.411], [6.657, 9.035, 6.211], [5.191, 1.457, 4.201], [3.21, 0.822, 8.405], [6.842, 7.628, 1.617]], "Si": [[6.981, 7.034, 0.124], [5.162, 9.129, 9.96], [9.564, 0.61, 1.288], [8.486, 2.842, 2.637], [2.178, 4.088, 0.146], [7.62, 4.134, 0.03], [2.428, 8.64, 6.108], [6.655, 3.252, 8.57], [9.207, 2.71, 7.006], [4.505, 1.342, 7.614], [11.27, 3.049, 1.779], [9.544, 8.507, 4.599], [4.603, 0.258, 3.246], [7.031, 4.612, 4.51], [2.238, 7.174, 2.609], [6.095, 10.066, 7.381], [2.186, 9.046, 9.292], [1.64, 0.464, 8.567], [4.573, 2.772, 4.898], [11.247, 4.157, 5.819], [0.166, 1.226, 6.078], [9.736, 6.129, 10.786], [2.496, 3.97, 2.889], [10.833, 4.653, 8.521], [1.29, 6.906, 11.184], [0.478, 6.739, 4.808], [4.556, 8.629, 4.165], [7.024, 7.173, 3.157], [8.181, 9.106, 7.019], [1.609, 10.946, 3.989]], "Y": [[6.398, 0.902, 0.071], [6.538, 6.612, 7.206]]}}, "run_times": ["melt and quench on the learned potential PET-MAD-S 1.6 (with VASP's single points, to correct its pressure), 6 runs (100 to 102 atoms): 3,310 to 10,684 s each on 4 vCPUs (AMD EPYC, Intel Xeon).", "r²SCAN+rVV10 relaxation in VASP, 6 runs (100 to 102 atoms): 381 to 1,146 s each on 16 vCPUs (AMD EPYC, Intel Xeon).", "r²SCAN response to a field in VASP, 4 runs (100 to 102 atoms): 1,002 to 2,044 s each on 16 vCPUs (AMD EPYC, Intel Xeon).", "r²SCAN+rVV10 force constants in VASP, 4 runs (100 to 102 atoms): 573 to 819 s each on 16 vCPUs (AMD EPYC).", "r²SCAN+rVV10 elastic constants in VASP, with no result: 1,396 s on 16 vCPUs (AMD EPYC).", "HSE06 levels in VASP, 4 runs (100 to 102 atoms): 144 to 745 s each on 16 vCPUs (AMD EPYC).", "r²SCAN optical spectrum in VASP, 4 runs (100 to 102 atoms): 519 to 783 s each on 16 vCPUs (AMD EPYC, Intel Xeon).", "r²SCAN+rVV10 elastic constants in VASP, 5 runs (100 to 102 atoms): 810 to 1,626 s each on 16 vCPUs (AMD EPYC, Intel Xeon).", "r²SCAN response to a field in VASP (again, by damped steps, as the Born charges had missed their sum rule) (100 atoms): 2,376 s on 16 vCPUs (AMD EPYC)."]}